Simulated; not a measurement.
{"formula": "Mg2NiRhP2", "space_group": "Ibam", "property": "relaxed structure and formation energy", "method": {"name": "r²SCAN", "program": "dft", "known_error": "On magnetic metals in our tests, it missed measured formation enthalpies by 0.08 eV per atom and volumes by 2% on average. Its competing phases and elements may have used any of our builds. Put on one zero, their energies agreed within 0.13 meV per atom in nine of ten, but about one magnetic run in fifty ended in another state."}, "notes": ["A learned potential took the relaxation's first steps, and DFT finished it. No distortion of lower symmetry was looked for, except any that an order of spins or orbitals brings, so the crystal may be unstable against one.", "The hull is built from a list of measured and predicted phases of these elements, in the same method. Most of those were relaxed by a learned potential and then loosely by DFT, which in a few left the potential's cell as it was.", "In our tests the cohesive energies of 22 transition metals missed by 0.4 eV per atom on average, and a compound carries its elements' errors in proportion.", "The states at the Fermi level are averaged over about 0.1 eV.", "Our list of phases has no other structure of this formula, so none was compared."], "caution": "Some of these results are doubtful; see the notes after them.", "values": {"formation_energy_eV_per_atom": -0.657, "energy_above_hull_meV_per_atom": 99, "cohesive_energy_eV_per_atom": 4.04, "band_gap_eV": 0.0, "states_at_fermi_level_per_eV_per_atom": 0.48, "unenhanced_sommerfeld_coefficient_mJ_per_K2_per_mol_of_atoms": 1.13, "density_g_per_cm3": 5.09, "volume_Å3_per_atom": 14.81, "magnetic_order": "antiferromagnetic", "kind_of_order_is_decided_in_this_method": false, "net_moment_μB_per_formula_unit": 0.0, "dimensions_of_bonding": 3, "is_polar": false, "nearest_neighbours_Å": {"Ni–P": 2.32, "Rh–P": 2.44, "Mg–P": 2.59}, "neighbours": {"Mg": "5 P at 2.59 to 2.86 Å, 2 Rh at 2.75 Å and 2 Ni at 2.77 Å [1 more P at 3.36 Å]", "Ni": "4 P at 2.32 Å, 2 Rh at 2.72 Å, 2 Ni at 2.75 Å and 4 Mg at 2.77 Å [NiP₄ tetrahedron, angles 107 to 115°]", "Rh": "4 P at 2.44 Å, 2 Ni at 2.72 Å, 2 Rh at 2.75 Å and 4 Mg at 2.75 Å [RhP₄ tetrahedron]", "P": "2 Ni at 2.32 Å, 2 Rh at 2.44 Å and 5 Mg at 2.59 to 2.86 Å"}, "shortest_distances_of_other_pairs_Å": {"Mg–Mg": 3.37}, "lowest_mixture_of_other_formulas": [{"formula": "Mg3P2", "space_group": "Ia-3", "share_of_atoms": 0.333, "formation_energy_eV_per_atom": -0.824, "structure_is_from": "the Materials Project"}, {"formula": "Mg4Rh4P3", "space_group": "C2/c", "share_of_atoms": 0.285, "formation_energy_eV_per_atom": -0.817, "structure_is_from": "our own calculations"}, {"formula": "Mg2Ni7P4", "space_group": "Pmn2_1", "share_of_atoms": 0.193, "formation_energy_eV_per_atom": -0.593, "structure_is_by_analogy": true}, {"formula": "NiRhP", "space_group": "P4/nmm", "share_of_atoms": 0.189, "formation_energy_eV_per_atom": -0.708, "structure_is_from": "the Materials Project"}], "energy_above_that_mixture_meV_per_atom": 99}, "structure": {"cell": {"a": 5.433, "b": 11.89, "c": 5.502}, "sites": [["Mg", "8j", 0.2467, 0.3342, 0], ["Ni", "4a", 0, 0, 0.25], ["Rh", "4b", 0.5, 0, 0.25], ["P", "8j", 0.2308, 0.1164, 0]], "relaxed_in": "r²SCAN", "before_relaxation": {"source": "a calculated one from the Alexandria database", "space_group": "Ibam", "cell": {"a": 5.541, "b": 11.923, "c": 5.52}, "sites": [["Mg", "8j", 0.2478, 0.3334, 0], ["Ni", "4a", 0, 0, 0.25], ["Rh", "4b", 0.5, 0, 0.25], ["P", "8j", 0.2303, 0.1153, 0]]}}, "notes_on_the_results": {"notes": ["Through its 5 P, Mg shares edges with 8 Mg, 2 Ni and 2 Rh, and corners with 4 Mg (Mg–P–Mg 155 to 156°), 6 Ni and 6 Rh. Through its 4 P, Ni shares edges with 4 Mg, 2 Ni and 2 Rh, and corners with 12 Mg and 4 Rh. Through its 4 P, Rh shares edges with 4 Mg, 2 Ni and 2 Rh, and corners with 12 Mg and 4 Ni.", "The formation energy is relative to hcp Mg, ferromagnetic fcc Ni, fcc Rh and black P (measured enthalpies usually start from red P or else from white P, which lies higher).", "The magnetic order is undecided, since the lowest states are too close to rank with confidence. DFT often gives a metal weak moments that the real one lacks, so this one's may not be real."]}, "run_times": {"relaxation_and_ground_state": ["The learned potential PET-OMat, first guess at the structure, which DFT may not use (12 atoms): 9 s on 4 vCPUs (AMD EPYC).", "r²SCAN single point, 4 runs (12 atoms): from 13 s (48 k-points, spin-polarised) to 78 s (200 k-points, spin-polarised, light settings) on 4 vCPUs (Intel Xeon), summing to 2.2 min.", "r²SCAN single point, 13 runs (spin-polarised): from 10 s (12 atoms, 240 k-points, light settings) to 2.6 min (24 atoms, 128 k-points, light settings) on 16 vCPUs, summing to 9.6 min.", "r²SCAN relaxation, 2 runs (spin-polarised, 5 steps): 21 s (12 atoms, 200 k-points) and 37 s (24 atoms, 100 k-points) on 16 vCPUs (Intel Xeon).", "r²SCAN single point with band energies (24 atoms, 294 k-points, bands at 133 k-points, spin-polarised): 1.9 min on 16 vCPUs (Intel Xeon).", "Together these used 3.5 vCPU-hours."]}}